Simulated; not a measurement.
{"formula": "TlGdSe2", "space_group": "R-3m", "property": "magnetic ground state among collinear orders", "method": {"name": "r²SCAN+rVV10", "program": "dft", "known_error": "On compounds whose moments are Gd's in our tests, it told rightly whether a magnet has a net moment or is an antiferromagnet in 74 of 88, and gave a net moment to 14 of the 68 antiferromagnets. Its competing phases and elements may have used one too. Put on one zero, their energies agreed within 0.13 meV per atom in nine of ten, but about one magnetic run in fifty ended in another state."}, "notes": ["The moments are spins alone, and a site's is that within a sphere whose radius is about 0.4 of its atom's shortest bond.", "The values with spin–orbit coupling rest on a further run, with no atom moved and the spins started along c. All the others leave it out.", "The gap in r²SCAN+rVV10 is typically 20 to 30% too narrow, by our tests.", "The nearest spins form triangles, whose three spins can't all be opposed. So a non-collinear order, which this search leaves out, may be lower."], "caution": "Some of these results are doubtful; see the notes after them.", "values": {"magnetic_order": "antiferromagnetic", "kind_of_order_is_decided_in_this_method": true, "net_moment_μB_per_formula_unit": 0.0, "site_moments_μB": {"Gd": [6.99, -6.99]}, "with_spin_orbit": {"sizes_of_spin_moments_μB": {"Gd": 6.96}}, "without_it_on_the_same_k_points": {"sizes_of_spin_moments_μB": {"Gd": 6.99}}, "list_of_orders": [{"order": "the ground state's order (spins opposed in 2/3 of the Gd–Gd pairs at 4.18 Å, 2/3 at 7.24 Å and 1/3 at 8.05 Å)", "energy_meV_per_magnetic_atom": -3.1}, {"order": "spins opposed in 2/3 of the Gd–Gd pairs at 4.18 Å, 1/3 at 7.24 Å and 1/3 at 8.05 Å", "energy_meV_per_magnetic_atom": -2.7}, {"order": "spins opposed in 2/3 of the Gd–Gd pairs at 4.18 Å, 2/3 at 7.24 Å and 2/3 at 8.05 Å", "energy_meV_per_magnetic_atom": -2.6}, {"order": "spins opposed in none of the Gd–Gd pairs at 4.18 Å, none at 7.24 Å and all at 8.05 Å", "energy_meV_per_magnetic_atom": -0.6}, {"order": "parallel spins", "energy_meV_per_magnetic_atom": 0}]}, "structure": {"cell": {"a": 4.182, "c": 23.038}, "sites": [["Tl", "3a", 0, 0, 0], ["Gd", "3b", 0, 0, 0.5], ["Se", "6c", 0, 0, 0.236]], "relaxed_in": "r²SCAN+rVV10", "starting_structure": "a calculated one from the Materials Project"}, "ground_state": {"method": "r²SCAN+rVV10", "program": "dft", "energy_above_hull_meV_per_atom": 0}, "notes_on_the_results": {"notes": ["By their coarse meshes of k-points, the list's energies can be several meV off.", "Spins are opposed in 2/3 of the Gd–Gd pairs at 4.18 Å. The spins form alternating (101) layers, 3.6 Å apart.", "This is the lowest state found from five collinear starts. The list's distances and energies, per Gd, are from rougher runs with fewer k-points, on the structure relaxed from parallel spins. With the two compared states relaxed and with the full k-points, this state lies 2.9 meV per Gd below parallel spins. In rougher runs, whose k-points may differ, another magnetic order has nearly the lowest one's energy, and a gap in r²SCAN+rVV10 that is about 0.5 eV wider."]}}